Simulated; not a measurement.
{"formula": "YPt4In6", "space_group": "I-42m", "property": "relaxed structure and formation energy", "method": {"name": "r²SCAN", "program": "our DFT code", "known_error": "On alloys and other crystals with few anions or none in our tests, it missed measured formation enthalpies by 0.05 eV per atom and volumes by 1.5% on average. Its competing phases and elements may have used any of our builds. Put on one zero, their energies agreed within 0.13 meV per atom in nine of ten, but about one magnetic run in fifty ended in another state."}, "notes": ["A learned potential took the relaxation's first steps, and DFT finished it. No distortion of lower symmetry was looked for, except any that an order of spins or orbitals brings, so the crystal may be unstable against one.", "The values with spin–orbit coupling rest on a further run, with no atom moved. All the others leave it out. In our tests on six compounds, our DFT code and VASP differed by 0.01 eV per atom on average in the coupling's effect on the formation energy.", "The hull is built from a list of measured and predicted phases of these elements, in the same method. Most of those were relaxed by a learned potential and then loosely by DFT, which in a few left the potential's cell as it was.", "In our tests the cohesive energies of 22 transition metals missed by 0.4 eV per atom on average, and a compound carries its elements' errors in proportion.", "The states at the Fermi level are averaged over about 0.1 eV.", "A label such as In1 counts that element's sites, in the structure's order.", "The formation energy is relative to hcp Y (ferromagnetic in r²SCAN, unlike the real metal; the moments lower that metal by about 40 meV per Y atom), fcc Pt and tetragonal In.", "Our list of phases has no other structure of this formula, so none was compared."], "values": {"formation_energy_eV_per_atom": -0.71, "energy_above_hull_meV_per_atom": 53, "cohesive_energy_eV_per_atom": 4.46, "band_gap_eV": 0.0, "states_at_fermi_level_per_eV_per_atom": 0.18, "unenhanced_sommerfeld_coefficient_mJ_per_K2_per_mol_of_atoms": 0.43, "density_g_per_cm3": 10.67, "volume_Å3_per_atom": 22.04, "magnetic_order": "none", "formation_energy_with_spin_orbit_eV_per_atom": -0.692, "band_gap_with_spin_orbit_eV": 0.0, "states_at_fermi_level_with_spin_orbit_per_eV_per_atom": 0.19, "dimensions_of_bonding": 3, "is_polar": false, "nearest_neighbours_Å": {"Pt–In": 2.64, "Y–Pt": 3.18}, "neighbours": {"Y": "4 Pt at 3.18 Å and 12 In (4 at 3.35, 4 at 3.49 and 4 at 3.88 Å)", "Pt": "6 In at 2.64 to 2.80 Å, 2 Pt at 2.98 Å and 1 Y at 3.18 Å", "In1": "4 Pt at 2.65 Å, 4 In at 3.32 Å and 2 Y at 3.49 Å", "In2": "4 Pt (1 at 2.64, 1 at 2.78 and 2 at 2.80 Å), 3 In (1 at 3.28 and 2 at 3.32 Å) and 2 Y at 3.35 and 3.88 Å [4 more In at 3.79 Å]"}, "lowest_mixture_of_other_formulas": [{"formula": "PtIn2", "space_group": "Fm-3m", "share_of_atoms": 0.682, "formation_energy_eV_per_atom": -0.608, "structure_is_from": "the Materials Project"}, {"formula": "YPt2In", "space_group": "P6_3/mmc", "share_of_atoms": 0.182, "formation_energy_eV_per_atom": -1.073, "structure_is_from": "the Materials Project"}, {"formula": "YPtIn", "space_group": "P-62m", "share_of_atoms": 0.136, "formation_energy_eV_per_atom": -1.126, "structure_is_from": "the Materials Project"}], "energy_above_that_mixture_meV_per_atom": 53}, "structure": {"cell": {"a": 6.985, "c": 9.939}, "sites": [["Y", "2a", 0, 0, 0], ["Pt", "8i", 0.1868, 0.1868, 0.4278], ["In", "4c", 0, 0.5, 0], ["In", "8i", 0.166, 0.166, 0.7063]], "relaxed_in": "r²SCAN", "before_relaxation": {"source": "a guess, made by putting other elements into a known structure and scaling its cell", "space_group": "I-42m", "cell": {"a": 7.016, "c": 9.949}, "sites": [["Y", "2a", 0, 0, 0], ["Pt", "8i", 0.1824, 0.1824, 0.4255], ["In", "4c", 0, 0.5, 0], ["In", "8i", 0.1706, 0.1706, 0.7045]]}}, "notes_on_the_results": {"notes": ["No lower state came from starting with parallel spins."]}, "run_times": {"relaxation_and_ground_state": ["The learned potential PET-MAD, first guess at the structure, which DFT may not use (11 atoms): 10 s on 4 vCPUs (Intel Xeon).", "Our DFT code, r²SCAN single point, 5 runs (11 atoms): from 10 s (5×5×5 k-mesh, light settings) to 27 s (7×7×7 k-mesh) on 4 vCPUs (AMD EPYC), summing to 1.7 min.", "Our DFT code, r²SCAN relaxation (11 atoms, 192 k-points, 5 steps): 14 s on 16 vCPUs (AMD EPYC).", "Our DFT code, r²SCAN single point with band energies (11 atoms, 200 k-points, bands at 106 k-points): 15 s on 16 vCPUs (AMD EPYC).", "Our DFT code, r²SCAN single point with density of states (11 atoms, 75 k-points, 600-point k-mesh for the density of states): 25 s on 4 vCPUs (AMD EPYC).", "Our DFT code, r²SCAN+SOC single point with density of states (11 atoms, 75 k-points, 600-point k-mesh for the density of states): 25 s on 16 vCPUs (AMD EPYC).", "Together these used 24 vCPU-minutes."]}}